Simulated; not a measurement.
{"step": "Ru(cyclo[C(CH2CH2)CHCHCHCHCH])(chd)* → Ru(chd)* + cyclo[C(CH2CH2)CHCHCHCHCH]*", "abbreviations": {"chd": "1,3-cyclohexadiene, C6H8"}, "face": "Ru(10-15)", "about": "Part of a network of reactions for the thermal atomic layer deposition of Ru on itself. The slab was cut from the crystal at rev-vdW-DF2's lattice (a = 2.711, c = 4.276 Å), and is 7.2 Å thick, with its lowest 50% of atoms held. It has narrow (0001) terraces, between steps of both close-packed sorts. In rev-vdW-DF2's tests of this slab with Cl, CO and an adatom, a finer k-mesh than the energies' moved an energy of adsorption by up to 0.01 eV (0.6%), a wider cell (where the site was the same) by 0.01 eV (0.6%), and more held layers by 0.13 eV (7.0%), where the percentages are of those energies' mean size.", "method": "Plane-wave PAW DFT in our DFT code. rev-vdW-DF2 made the structures and vibrations, from starts that learned potentials proposed, and r²SCAN+rVV10, optB88-vdW and RPBE are single points on those structures. optB88-vdW is close kin to rev-vdW-DF2, so their agreement shows little, and RPBE has no dispersion, so it binds large fragments too weakly. A star marks what is adsorbed. Each fragment is alone in its cell on a clean face, where a film that grows is crowded and rough. Energies are electronic, with no zero-point energy unless they say so. The slab is Ru100, with its lowest 50 atoms held, in a cell of 1.69 nm² by 25 Å, with a dipole correction. Its k-mesh is 2×2 shifted for structures and 2×2 shifted for energies, which are extrapolated from a Gaussian smearing of 0.2 eV. Each energy had a search for lower electronic states. rev-vdW-DF2's also tested for a magnet, and the other methods have spin only where it found one. Wavenumbers are with the slab held still, so by the reduced mass the stretch of a bond to one of its atoms is too low, by up to about half where that atom is much the lighter. Reactants and products are each at their lowest found, and apart, from runs that aren't among those timed here. Atoms count as bonded within 1.22 times the sum of their covalent radii plus 0.1 Å, and hollows of different stacking aren't told apart.", "search": "The learned potential PET-MAD began 32 scans, and refined the lowest. Another learned potential climbed from 32 copies of the lowest tops. DFT tried 4 of the lowest paths, and a lower one may exist. Moves between sites and conformers are taken to be faster than the step. One calculator jumped between all these structures, which is the likely cause of any warning on its trajectory's energy.", "known_errors": ["Against 15 barriers of small molecules on Ru, Rh, Ir and NiAl, derived from measurements (three are those of functionals that match molecular beams, one of them RPBE), the mean absolute error was 0.41 eV (46% of the mean size) in rev-vdW-DF2, 0.50 (55%) in r²SCAN+rVV10, 0.35 (39%) in optB88-vdW and 0.16 (18%) in RPBE. On average rev-vdW-DF2 put the 7 from the gas 0.56 eV (77%) too low, the 5 splittings on the surface 0.29 eV (31%) too low and the 3 recombinations 0.28 eV (22%) too high. In rev-vdW-DF2, 29 differences between them of over 0.2 eV (0.87 on average) were 58% off, and 86% had the right sign. So rev-vdW-DF2 missed our pass mark (0.2 eV and 25%, with differences under 50% off and 85% right in sign). RPBE met it. Trends between faces are barely tested. No measured case had a halogen, a precursor or a large ligand, or was on Mo or a silicide.", "In all 26 whole reactions that were checked against tabulated enthalpies (of metal halides, carbonyls and RuO₄), all four methods put the way from the gaseous precursor to the film too far uphill, by a mean 1.6 to 1.9 eV a molecule (47% to 57% of the mean size). Their spread doesn't show this error, and how it's shared among the steps is unknown.", "A random 162 steps were searched again on PET-MAD alone, about three times as hard and from another seed. In rev-vdW-DF2 its top was over 0.1 eV lower (about 14% of a typical barrier) in 24, and that much higher in 11. Only 10 of the lower ones were converged saddles that lead to the products, and those were at most 0.5 eV lower.", "As a test of the program alone, VASP made r²SCAN+rVV10 single points on the same structures for 1099 steps of smaller fragments without spin. Its barriers differed from our DFT code's by a mean 0.004 eV (0.6% of their mean size), and by at most 0.03."], "outcome": "On the lowest proposed path DFT found no saddle, and its products relaxed straight back to the reactants. The path may rise further, so the barrier is a lower bound for it. The top is no stationary point: DFT relaxed it with its reacting coordinates held where PET-MAD's path was highest, and with springs on any other bond within the adsorbate that was about to part.", "top_above_the_reactants_eV": {"rev-vdW-DF2": 0.0, "r²SCAN+rVV10": 0.01, "optB88-vdW": -0.02, "RPBE": -0.04, "range": "0.05 eV, of values near zero (0.03 eV without RPBE)"}, "reaction_energy_eV": {"rev-vdW-DF2": -1.05, "r²SCAN+rVV10": -1.12, "optB88-vdW": -1.04, "RPBE": -1.38, "range": "0.34 eV, 30% of their mean size (0.08 eV without RPBE)", "signs": "agree"}, "rates": {"about": "By transition-state theory, at kT/h over the highest in free energy of the top and the two sides, with no tunnelling, diffusion or count of equivalent paths. Where two fragments meet, a constant is per site, and is to be multiplied by both coverages. The adsorbate's atoms vibrate harmonically on a rigid slab, with imaginary modes and those under 50 cm⁻¹ raised to that, which understates the entropy of what is loosely bound.", "°C": [200, 300, 400], "forward": {"rev-vdW-DF2_zero_point_change_to_the_top_eV": 0.01, "rev-vdW-DF2_prefactor_over_the_top_at_300_°C_per_s": "1.7e+12", "log10_rate_constant_per_s": {"rev-vdW-DF2": [12.1, 12.2, 12.2], "r²SCAN+rVV10": [12.1, 12.1, 12.1], "optB88-vdW": [12.4, 12.3, 12.3], "RPBE": [12.6, 12.6, 12.5], "range": [0.5, 0.5, 0.4], "range_without_RPBE": [0.3, 0.2, 0.2]}}, "backward": {"rev-vdW-DF2_zero_point_change_to_the_top_eV": -0.03, "rev-vdW-DF2_prefactor_over_the_top_at_300_°C_per_s": "3.4e+12", "log10_rate_constant_per_s": {"rev-vdW-DF2": [1.6, 3.5, 4.9], "r²SCAN+rVV10": [0.8, 2.9, 4.3], "optB88-vdW": [2.0, 3.8, 5.1], "RPBE": [-1.4, 1.1, 2.8], "range": [3.4, 2.7, 2.3], "range_without_RPBE": [1.2, 0.9, 0.8]}}}, "in_rev-vdW-DF2": {"apart": {"Ru(cyclo[C(CH2CH2)CHCHCHCHCH])(chd)*": "Ru to 5 Ru; C to 1 Ru (×6); H to 1 Ru; C to 2 Ru", "Ru(chd)*": "Ru to 5 Ru; C to 1 Ru; C to 2 Ru", "cyclo[C(CH2CH2)CHCHCHCHCH]*": "C to 1 Ru (×7)"}, "along_the_path": {"before": {"eV_against_the_top_on_the_structures_mesh": 0.0, "parting_Ru1–C2_Å": 2.8, "bonded": "Ru to 5 Ru; C to 1 Ru (×7); H to 1 Ru"}, "top": {"eV_against_the_top_on_the_structures_mesh": 0.0, "parting_Ru1–C2_Å": 2.85, "bonded": "Ru to 5 Ru; C to 1 Ru (×8); H to 1 Ru"}}, "at_the_top": {"bonds_to_the_slab_Å": {"Ru1–Ru(s)": [2.54, 2.59, 2.61, 2.62, 2.69], "C2–Ru(s)": [2.14], "C8–Ru(s)": [2.17], "C9–Ru(s)": [2.21], "C11–Ru(s)": [2.53], "C13–Ru(s)": [2.18], "C15–Ru(s)": [2.21], "C19–Ru(s)": [2.23], "H30–Ru(s)": [1.97], "C31–Ru(s)": [2.21]}, "own_bonds_Å": {"C2–C5": 1.53, "C5–C8": 1.51, "C8–C9": 1.44, "C9–C11": 1.45, "C11–C13": 1.43, "C13–C15": 1.43, "C8–C17": 1.43, "C15–C17": 1.44, "Ru1–C21": 2.29, "C19–C21": 1.46, "Ru1–C23": 2.17, "C21–C23": 1.42, "C23–C25": 1.52, "C25–C28": 1.55, "C28–H30": 1.15, "C19–C31": 1.45, "C28–C31": 1.53}, "bader_charge_e": -0.71, "bader_charges_e": {"Ru1": 0.19, "C2": -0.21, "C5": 0.07, "C8": -0.08, "C9": -0.11, "C11": -0.09, "C13": -0.11, "C15": -0.1, "C17": -0.08, "C19": -0.09, "C21": -0.09, "C23": -0.14, "C25": 0.04, "C28": 0.0, "C31": -0.18}, "work_function_eV": {"clean": 4.87, "with_it": 3.93}, "d_band_centre_of_the_bonded_atoms_when_clean_eV": -1.42, "largest_move_of_a_slab_atom_Å": 0.14, "wavenumbers_cm-1": "44 55 79 90 102 114 118 154 168 187 207 214 220 228 271 274 339 351 371 380 398 425 478 498 499 515 520 560 575 643 713 727 735 744 766 777 779 790 831 833 860 861 874 893 922 936 954 963 967 979 1040 1041 1060 1092 1093 1097 1111 1149 1157 1161 1195 1197 1231 1253 1257 1300 1308 1330 1331 1356 1362 1380 1400 1403 1411 1428 1433 1447 1499 2439 2561 2829 2850 2862 2911 2913 2930 2931 2994 3009 3026 3041 3058 3077 3085 3094", "structure_Å": "Ru1 0.00 0.00 0.66; C2 2.44 -0.50 2.05; H3 1.65 0.10 2.55; H4 3.38 -0.02 2.36; C5 2.35 -1.96 2.53; H6 2.37 -2.00 3.64; H7 1.38 -2.39 2.22; C8 3.44 -2.85 2.00; C9 4.82 -2.45 1.91; H10 5.12 -1.43 2.16; C11 5.85 -3.47 1.82; H12 6.90 -3.14 1.85; C13 5.56 -4.84 2.06; H14 6.33 -5.52 2.42; C15 4.20 -5.25 1.89; H16 3.89 -6.28 2.06; C17 3.19 -4.24 1.74; H18 2.15 -4.56 1.63; C19 -2.63 1.82 1.39; H20 -2.77 2.91 1.40; C21 -1.35 1.37 1.92; H22 -0.66 2.17 2.21; C23 -1.18 0.07 2.48; H24 -0.40 -0.03 3.24; C25 -2.36 -0.86 2.68; H26 -2.21 -1.79 2.11; H27 -2.38 -1.16 3.75; C28 -3.75 -0.28 2.33; H29 -4.31 -0.05 3.26; H30 -4.38 -1.15 1.95; C31 -3.81 1.00 1.49; H32 -4.72 1.62 1.76; Ru(s) -0.72 1.12 -1.50; Ru(s) 0.65 -1.33 -1.49; Ru(s) -1.97 -1.19 -0.73; Ru(s) 1.23 2.13 -0.14; Ru(s) 2.50 -0.28 -0.07; Ru(s) 3.89 -2.59 -0.10; Ru(s) 5.19 -5.00 -0.08; Ru(s) -3.29 1.21 -0.65; Ru(s) -4.55 -1.06 -0.01"}}, "notes": ["Whatever has over nine atoms other than H is in a wider cell than the rest. Each energy is taken against its own cell's clean slab.", "Another path has a saddle in rev-vdW-DF2, at +0.65 eV from this top.", "In RPBE the top lies below the reactants or the products, so the barrier is only the rise to the higher of those."], "run_times": ["a search for a fragment's poses with the learned potential PET-MAD (132 atoms): 1,916 s on 16 vCPUs (AMD EPYC).", "a search for a step's saddles with the learned potential PET-MAD (132 atoms): 3,313 s on 16 vCPUs (Intel Xeon).", "rev-vdW-DF2 search for a saddle and its ends in our DFT code, with the learned potential PET-MAD choosing the steps, 2 runs (132 atoms): 1,453 to 2,440 s each on 16 vCPUs (AMD EPYC).", "rev-vdW-DF2 relaxation of a slab in our DFT code (100 atoms): 60 s on 16 vCPUs (AMD EPYC).", "rev-vdW-DF2 single point on a slab in our DFT code, with a search for lower electronic states, 3 runs (100 to 132 atoms): 44 to 722 s each on 16 vCPUs (AMD EPYC).", "r²SCAN+rVV10 single point on a slab in our DFT code, with a search for lower electronic states, 2 runs (100 to 132 atoms): 226 to 317 s each on 16 vCPUs (AMD EPYC).", "optB88-vdW single point on a slab in our DFT code, with a search for lower electronic states, 2 runs (100 to 132 atoms): 54 to 148 s each on 16 vCPUs (AMD EPYC, Intel Xeon).", "RPBE single point on a slab in our DFT code, with a search for lower electronic states, 2 runs (100 to 132 atoms): 59 to 88 s each on 16 vCPUs (AMD EPYC, Intel Xeon).", "searches for saddles and their ends with a learned potential, and not DFT (132 atoms): 39 s on one shared H100.", "rev-vdW-DF2 force constants of an adsorbate by finite differences in our DFT code, 6 runs (132 atoms): 1,234 to 4,485 s each on 16 vCPUs (AMD EPYC, Intel Xeon)."]}